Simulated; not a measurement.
{"material": "amorphous C₅₇H₂₅Si₁₈ at 2.700 g/cm³", "nominal_atomic_percent": {"C": 57.0, "H": 25.0, "Si": 18.0}, "how_its_cells_were_made": "Learned potentials (NEPs) cooled 6 melts of about 120 atoms (starting temperature 4000 K) at 8.8 K/ps, at the stated density. Of several coolings of each, the amorphous one of lowest energy was annealed by the learned potential PET-MAD. The amorphous ones were 5 from NEP89 and 1 from the NEP fitted to PBEsol. VASP, in r²SCAN+rVV10 without spin, then relaxed each glass's atoms at 0 K. Springs hindered gas molecules from forming while it was hot. The density is an input. So fast a quench leaves far more dangling bonds than a real film has, and the composition may really crystallise or unmix.", "cell": "Number 1 of 6. One cell's values scatter about the glass's.", "atoms_in_the_cell": {"C": 69, "H": 30, "Si": 22}, "structure": {"method": "A learned potential's quench, last relaxed in r²SCAN+rVV10 by our DFT code.", "cubic_cell_side_angstrom": 9.684, "positions_angstrom": {"C": [[8.76, 4.31, 9.51], [7.65, 6.25, 1.43], [0.75, 8.4, 9.38], [9.27, 1.83, 2.77], [8.36, 2.93, 6.29], [3.36, 1.49, 1.06], [4.9, 4.47, 7.5], [3.28, 4.08, 2.45], [6.91, 9.27, 7.74], [2.15, 2.57, 4.0], [0.31, 8.78, 6.89], [4.15, 4.76, 0.2], [5.66, 4.02, 2.09], [5.95, 7.29, 9.44], [5.24, 7.83, 7.18], [2.8, 6.7, 8.74], [8.35, 5.67, 0.27], [7.8, 0.2, 0.88], [3.76, 4.38, 8.46], [1.78, 4.02, 6.16], [9.6, 0.28, 6.04], [4.72, 0.86, 5.97], [6.04, 3.25, 9.4], [9.42, 2.5, 4.06], [7.96, 7.65, 4.06], [8.9, 6.62, 9.17], [9.0, 7.96, 9.59], [1.9, 3.68, 0.69], [1.91, 5.35, 6.83], [6.9, 5.4, 5.48], [5.81, 2.62, 4.7], [5.51, 4.3, 0.62], [0.58, 5.93, 7.12], [6.94, 9.15, 6.36], [3.45, 1.44, 5.6], [4.52, 3.75, 2.95], [0.42, 6.26, 8.47], [2.6, 5.27, 8.16], [3.13, 4.35, 1.11], [1.41, 8.42, 3.7], [6.14, 3.77, 8.01], [4.86, 9.29, 5.11], [6.88, 7.5, 0.91], [2.06, 3.6, 3.04], [8.23, 2.34, 4.91], [5.77, 8.36, 5.91], [1.06, 3.62, 1.9], [6.03, 8.19, 8.25], [9.23, 5.84, 6.18], [7.54, 9.11, 3.71], [2.23, 2.19, 0.37], [2.34, 0.93, 6.24], [1.43, 7.04, 9.27], [7.93, 8.48, 0.56], [0.93, 1.51, 0.7], [1.07, 1.1, 5.63], [4.59, 2.89, 4.03], [8.06, 1.17, 9.42], [1.01, 1.99, 4.56], [7.26, 0.87, 8.23], [0.36, 2.33, 1.78], [7.9, 5.89, 6.44], [3.41, 2.27, 4.5], [5.84, 1.78, 5.77], [7.12, 3.12, 4.22], [0.43, 8.55, 2.53], [0.9, 9.3, 8.2], [3.09, 0.04, 1.4], [7.35, 4.66, 4.23]], "H": [[9.55, 5.5, 5.2], [9.58, 3.6, 3.9], [6.08, 4.88, 5.94], [1.38, 6.62, 0.62], [3.92, 2.04, 1.81], [2.02, 9.32, 3.85], [6.93, 4.52, 7.98], [2.76, 3.66, 5.91], [2.41, 2.12, 8.96], [6.26, 6.33, 8.98], [4.13, 5.37, 5.31], [8.62, 7.65, 4.93], [4.57, 4.04, 6.55], [5.41, 2.35, 9.41], [9.07, 2.36, 6.92], [8.55, 3.99, 6.32], [9.04, 0.82, 6.84], [8.46, 4.32, 8.45], [1.01, 8.13, 6.36], [3.53, 9.37, 2.32], [5.12, 5.53, 7.31], [3.87, 8.83, 4.98], [9.11, 8.2, 7.11], [1.22, 4.15, 5.25], [6.2, 5.1, 0.4], [3.47, 3.33, 8.45], [8.41, 4.84, 4.06], [0.89, 8.25, 4.63], [4.71, 0.53, 7.02], [7.55, 6.29, 7.38]], "Si": [[6.55, 5.46, 2.7], [2.98, 6.27, 5.56], [6.91, 2.67, 2.39], [8.7, 0.13, 2.51], [0.93, 5.3, 2.82], [4.32, 0.32, 9.64], [2.69, 9.66, 7.77], [1.33, 9.35, 1.15], [0.93, 4.43, 9.0], [5.68, 9.21, 3.37], [4.8, 7.16, 2.65], [6.35, 7.0, 4.73], [2.54, 6.89, 3.45], [4.22, 6.69, 0.32], [0.93, 2.9, 7.37], [3.46, 7.63, 7.27], [0.12, 1.19, 8.77], [7.76, 2.9, 0.39], [8.97, 7.0, 2.61], [6.08, 0.67, 1.47], [7.94, 0.43, 5.2], [6.85, 2.29, 7.16]]}}, "density": {"method": "It's an input.", "g_per_cm3": 2.7}, "pressure": {"method": "The static pressure at that density, in r²SCAN+rVV10 by our DFT code.", "known_error": "It was within 1.5 GPa of VASP's in 19 films. It depends on the quench, and isn't a prediction of a deposited film's stress.", "caution": "Some of these results are doubtful; see the notes after them.", "gpa": 19.6, "notes_on_the_results": {"caution": ["At this density the quenched network is strongly compressed, so the values below aren't those of a film that is free of stress."]}}, "thermal_conductivity": {"method": "Calculated by the harmonic theory of Allen and Feldman, in r²SCAN+rVV10 without spin, by our plane-wave PAW DFT code. That relaxed the cell's atoms again at its volume, to 0.003 eV/Å, and found its force constants by perturbation theory, at 500 eV and the k-point (¼, ¼, ¼). They were interpolated to 4×4×4 wavevectors. The long-ranged forces of the Born charges are left out in this cell, where the filled and empty levels at that k-point, which may be a defect's, lie within 0.5 eV, and the levels there are smeared by 0.05 eV. A mode's diffusivity sums its couplings to the others by the heat flux, and we gave that sum's delta function a Gaussian's standard deviation of 2.3 meV, which is four spacings of the lower half of the modes. The modes have Bose–Einstein statistics, and the structure is frozen at every temperature. Anharmonicity, the long free paths of sound waves, any electrons' heat and a film's interfaces are left out.", "known_error": "It failed its check, and can read far too low. For 17 films of silicon nitride, silicon and carbon at room temperature, it gave a median 0.7 of the measured value, and 0.4 to 1.0 for eight in ten. It told them apart no better than one constant does. Hydrogenated silicon came out at a third of the measured value, and a bulk diamond-like carbon at under a tenth. Three carbon films read 0.8 to 1.5 at room temperature, and 0.4 to 0.9 at 100 K.", "cautions": ["Some of these results are doubtful; see the notes after them."], "at_300_k_w_per_m_k": 1.1, "along_x_y_and_z_at_300_k_w_per_m_k": [1.24, 0.989, 1.07], "by_temperature_w_per_m_k": {"100 K": 0.399, "150 K": 0.645, "200 K": 0.839, "250 K": 0.988, "300 K": 1.1, "400 K": 1.26, "500 K": 1.36, "600 K": 1.42}, "notes_on_the_results": {"cautions": ["In this cell, halving or doubling the Gaussian changes the value at 100 K by 16%."]}}, "run_times": ["r²SCAN+rVV10 relaxation, perturbation theory and Allen–Feldman sums in our DFT code (121 atoms): 445 s on 16 vCPUs (AMD EPYC)."]}